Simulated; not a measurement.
{"formula": "CsN2H5S2O6", "space_group": "P2_12_12_1", "property": "Bader charges", "method": {"name": "r²SCAN+rVV10, with Bader's analysis of the density", "program": "our DFT code", "known_error": "In our tests on over 100 crystals, our DFT code's and VASP's mean charges of an element differed by 0.01 e in the median, and by about 0.3 e at most, in perchlorates, where our DFT code's match a calculation with all the electrons."}, "notes": ["Sites are numbered by element in the order of the structure's list, and are given only where an element's atoms differ by 0.05 e or more.", "A Bader charge is not an oxidation state: in a salt it's usually smaller, and in an alloy it also counts how the atoms share the space.", "Our own script averages the atoms' charges, and gives any maximum of the density on a bond between two like atoms of a non-metal or metalloid to those atoms.", "The remaining notes are on the crystal's structure and ground state.", "The gap in r²SCAN+rVV10 is typically 20 to 30% too narrow, by our tests."], "structure": {"cell": {"a": 5.164, "b": 6.158, "c": 24.37}, "sites": [["Cs", "4a", 0.0908, 0.025, 0.3434], ["N", "4a", 0.0183, 0.9932, 0.5411], ["N", "4a", 0.0646, 0.4948, 0.7671], ["H", "4a", 0.041, 0.6378, 0.7465], ["H", "4a", 0.0664, 0.0586, 0.5796], ["H", "4a", 0.0799, 0.8332, 0.5382], ["H", "4a", 0.0956, 0.087, 0.5097], ["H", "4a", 0.2505, 0.4849, 0.7813], ["S", "4a", 0.1444, 0.9819, 0.6817], ["S", "4a", 0.178, 0.4962, 0.4661], ["O", "4a", 0.0973, 0.1612, 0.6428], ["O", "4a", 0.1045, 0.9961, 0.2088], ["O", "4a", 0.0972, 0.7705, 0.657], ["O", "4a", 0.0865, 0.6497, 0.4262], ["O", "4a", 0.1241, 0.27, 0.4538], ["O", "4a", 0.1365, 0.5538, 0.5231]], "relaxed_in": "r²SCAN+rVV10", "starting_structure": "a measured one from the Crystallography Open Database"}, "values": {"mean_charges_e": {"Cs": 0.93, "N": -1.33, "H": 0.5, "S": 3.84, "O": -1.41}, "charges_of_unlike_sites_e": {"N1": -1.25, "N2": -1.4, "H1": 0.44, "H2": 0.55, "H3": 0.53, "H4": 0.52, "H5": 0.48, "S1": 3.88, "S2": 3.79, "O1": -1.42, "O2": -1.44, "O3": -1.43, "O4": -1.4, "O5": -1.4, "O6": -1.39}, "mean_basin_volumes_Å3": {"Cs": 36.1, "N": 14.6, "H": 2.4, "S": 4.0, "O": 17.9}}, "ground_state": {"method": "r²SCAN+rVV10", "program": "our DFT code", "energy_above_hull_meV_per_atom": 58, "magnetic_order": "none"}, "run_times": {"this_property": ["Our DFT code, r²SCAN+rVV10 single point with Bader charges (64 atoms, 48 k-points): 59 s on 16 vCPUs (AMD EPYC)."]}}